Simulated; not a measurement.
{"formula": "C16H13Br2ClN2O3", "space_group": "P2_1", "property": "orbital make-up of the electronic states", "method": {"name": "r²SCAN+rVV10, with Löwdin's projections of the states", "program": "our DFT code", "known_error": "In our tests on 61 crystals, our DFT code and VASP agreed within 0.05 eV on a centre and 1 point on a share nine times in ten, but another choice of orbitals often changes a share by 10 to 60% of itself, and typically moves a centre by 0.1 eV, or by 0.3 for an early metal's d and 0.7 for a metal's p."}, "notes": ["Our DFT code projects the states on free atoms' orbitals, made orthogonal by Löwdin's method, and our own script averages over energy, so counts and shares are approximate.", "A shell's centre is the mean energy of the middle 80% of its filled states, over all its element's atoms, and its marks are the means around their 10% and 90% points. Its count includes its share of the bonds, so a formally empty shell has one too.", "What a shell has below the lowest energy that is counted, as in the 2s bands of N, O and F, is left out, so its count can be short.", "Energies are from the valence-band top, and states are counted down to −12 eV. A shell may have gaps between its marks, so its centre is a mean and needn't be a level. Weight in a distant band can pull a mark far out, and the centre too.", "The shares of the highest filled and the lowest empty state are means over any states that are degenerate with them. Those within 0.3 eV can differ, since a flatter band nearby can outweigh that state.", "The rest of the states lies in shells that aren't named, such as most elements' outer s, or in no orbital, as between the atoms.", "These states are calculated without spin–orbit coupling, which would split Br 4p.", "The remaining notes are on the crystal's structure and ground state.", "In a crystal of molecules, the gap in r²SCAN+rVV10 was typically 35 to 45% narrower than by G₀W₀ in our tests."], "structure": {"cell": {"a": 8.077, "b": 13.69, "c": 8.388, "beta": 116.02}, "sites": [["C", "2a", 0.0278, 0, 0.2651], ["C", "2a", 0.0419, 0.8007, 0.6067], ["C", "2a", 0.0472, 0.5638, 0.043], ["C", "2a", 0.0939, 0.5524, 0.9019], ["C", "2a", 0.1089, 0.1497, 0.4678], ["C", "2a", 0.1537, 0.6155, 0.1965], ["C", "2a", 0.1829, 0.0638, 0.4052], ["C", "2a", 0.1958, 0.3055, 0.0727], ["C", "2a", 0.2616, 0.5947, 0.927], ["C", "2a", 0.2652, 0.3059, 0.9478], ["C", "2a", 0.2898, 0.357, 0.2291], ["C", "2a", 0.3163, 0.6567, 0.2108], ["C", "2a", 0.3747, 0.6454, 0.0792], ["C", "2a", 0.4267, 0.3576, 0.9852], ["C", "2a", 0.4486, 0.9611, 0.5752], ["C", "2a", 0.4503, 0.4059, 0.2548], ["H", "2a", 0.0548, 0.4698, 0.6732], ["H", "2a", 0.066, 0.3418, 0.5], ["H", "2a", 0.0986, 0.9398, 0.2354], ["H", "2a", 0.1068, 0.8449, 0.7258], ["H", "2a", 0.0708, 0.2659, 0.0488], ["H", "2a", 0.1102, 0.6235, 0.3007], ["H", "2a", 0.1437, 0.775, 0.564], ["H", "2a", 0.1967, 0.2663, 0.824], ["H", "2a", 0.2709, 0.0907, 0.3461], ["H", "2a", 0.2431, 0.361, 0.3316], ["H", "2a", 0.2639, 0.0066, 0.6644], ["H", "2a", 0.5051, 0.6747, 0.0948], ["H", "2a", 0.4836, 0.3601, 0.8894], ["O", "2a", 0.0396, 0.2189, 0.345], ["O", "2a", 0.112, 0.1544, 0.6133], ["O", "2a", 0.5052, 0.9643, 0.4612], ["N", "2a", 0.2928, 0.0056, 0.5584], ["N", "2a", 0.4808, 0.9065, 0.864], ["Br", "2a", 0.1732, 0.0072, 0.9699], ["Br", "2a", 0.3455, 0.5822, 0.7492], ["Cl", "2a", 0.4493, 0.7252, 0.3975]], "relaxed_in": "r²SCAN+rVV10", "starting_structure": "a measured one from the Crystallography Open Database"}, "values": {"filled_shells": {"C 2p": {"electrons_per_atom": 2.7, "centre_eV": -4.95, "lower_mark_eV": -9.3, "upper_mark_eV": -1.0}, "H 1s": {"electrons_per_atom": 0.7, "centre_eV": -5.55, "lower_mark_eV": -9.7, "upper_mark_eV": -2.8}, "O 2p": {"electrons_per_atom": 4.5, "centre_eV": -3.49, "lower_mark_eV": -7.4, "upper_mark_eV": -0.6}, "N 2p": {"electrons_per_atom": 3.7, "centre_eV": -4.25, "lower_mark_eV": -9.6, "upper_mark_eV": -0.5}, "Br 4p": {"electrons_per_atom": 5.0, "centre_eV": -2.03, "lower_mark_eV": -5.2, "upper_mark_eV": -0.5}, "Cl 3p": {"electrons_per_atom": 5.1, "centre_eV": -2.97, "lower_mark_eV": -6.3, "upper_mark_eV": -1.1}}, "shares_within_0.3_eV_of_the_valence_band_top_percent": {"C 2p": 39, "O 2p": 22, "Br 4p": 18, "N 2p": 11, "Cl 3p": 4, "H 1s": 1, "the rest": 4}, "shares_within_0.3_eV_of_the_conduction_band_bottom_percent": {"C 2p": 63, "N 2p": 21, "O 2p": 9, "Br 4p": 1, "H 1s": 1, "the rest": 5}, "shares_of_the_highest_filled_state_percent": {"C 2p": 49, "Br 4p": 15, "N 2p": 14, "Cl 3p": 10, "O 2p": 8, "H 1s": 2, "the rest": 2}, "shares_of_the_lowest_empty_state_percent": {"C 2p": 62, "N 2p": 18, "O 2p": 8, "Br 4p": 3, "H 1s": 1, "Cl 3p": 1, "the rest": 7}}, "ground_state": {"method": "r²SCAN+rVV10", "program": "our DFT code", "energy_above_hull_meV_per_atom": 295, "magnetic_order": "none"}, "run_times": {"this_property": ["Our DFT code, r²SCAN+rVV10 single point with density of states (74 atoms, 48 k-points, 256-point k-mesh for the density of states): 8.3 min on 16 vCPUs (Intel Xeon)."]}}